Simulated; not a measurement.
{"formula": "BaGe2", "space_group": "Pnma", "property": "spin–orbit splittings at the band edges", "method": {"name": "r²SCAN with spin–orbit coupling", "program": "dft", "known_error": "In our tests on 11 semiconductors with no atom heavier than tellurium, r²SCAN's split-off energies were typically 5% under the measured ones (in Carrier and Wei, arXiv:cond-mat/0403409), while its gaps are usually too narrow, and its spin splittings have had only one test against measurement (Sakano et al., arXiv:1205.3005)."}, "notes": ["The bands, and so the gap, were made self-consistent with spin–orbit coupling, with no atom moved.", "The crystal has an inversion, which with time reversal keeps every level twofold, so no band's spins are split.", "Coordinates of k are in the reciprocal axes of the conventional cell."], "structure": {"cell": {"a": 9.181, "b": 6.844, "c": 11.704}, "sites": [["Ba", "4c", 0.0137, 0.25, 0.1918], ["Ba", "4c", 0.3457, 0.25, 0.9057], ["Ge", "4c", 0.1955, 0.25, 0.4608], ["Ge", "4c", 0.422, 0.25, 0.5908], ["Ge", "8d", 0.1933, 0.0647, 0.6482]], "relaxed_in": "r²SCAN", "starting_structure": "a calculated one from the Materials Project"}, "values": {"r²SCAN_gap_without_the_coupling_eV": 0.81, "r²SCAN_gap_with_the_coupling_eV": 0.81, "valence_top_at": "near k = (0, 0.33, 0)", "conduction_bottom_at": "zone-boundary point k = (0, 0.5, 0.5)", "valence_spin_splitting_meV": 0, "valence_spin_splitting_coefficient_α_eV_Å": 0, "conduction_spin_splitting_meV": 0, "conduction_spin_splitting_coefficient_α_eV_Å": 0}, "measured": ["Measured: band gap 1.0 eV (orthorhombic)."], "ground_state": {"method": "r²SCAN", "program": "dft", "energy_above_hull_meV_per_atom": 0, "magnetic_order": "none"}, "notes_on_the_results": {"notes": ["Without the coupling, neither edge is a threefold level that lies clear of the other bands, so no split-off energy is given.", "The remaining notes are on the crystal's structure and ground state.", "At its size, the gap in r²SCAN is typically 20 to 40% too narrow, by our tests, and can be under half the real one."]}, "run_times": {"this_property": ["r²SCAN+SOC single point with band energies (24 atoms, 24 k-points, with a search for the band edges over many further k-points): 64 s on 16 vCPUs (AMD EPYC)."]}}